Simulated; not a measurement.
{"formula": "CsKI2", "space_group": "R-3m", "property": "relaxed structure and formation energy", "method": {"name": "r²SCAN+rVV10", "program": "our DFT code"}, "notes": ["A learned potential took the relaxation's first steps, and DFT finished it. No distortion of lower symmetry was looked for, except any that an order of spins or orbitals brings, so the crystal may be unstable against one.", "The values with spin–orbit coupling rest on a further run, with no atom moved. All the others leave it out. In our tests on six compounds, our DFT code and VASP differed by 0.01 eV per atom on average in the coupling's effect on the formation energy.", "The hull is built from a list of measured and predicted phases of these elements, in the same method. Most of those were relaxed by a learned potential and then loosely by DFT, which in a few left the potential's cell as it was.", "The formation energy is relative to bcc Cs, bcc K and solid I₂.", "Our list of phases has no other structure of this formula, so none was compared.", "The gap of a halide in r²SCAN+rVV10 is typically 25 to 35% too narrow, by our tests.", "With spin–orbit coupling a gap in r²SCAN+rVV10 is usually too narrow, so it needn't be nearer the real one than the gap without."], "structure": {"cell": {"a": 5.151, "c": 25.747}, "sites": [["Cs", "3a", 0, 0, 0], ["K", "3b", 0, 0, 0.5], ["I", "6c", 0, 0, 0.2412]], "relaxed_in": "r²SCAN+rVV10", "before_relaxation": {"source": "a calculated one from the Alexandria database", "space_group": "R-3m", "cell": {"a": 5.294, "c": 26.069}, "sites": [["Cs", "3a", 0, 0, 0], ["K", "3b", 0, 0, 0.5], ["I", "6c", 0, 0, 0.242]]}}, "values": {"formation_energy_eV_per_atom": -1.72, "energy_above_hull_meV_per_atom": 28, "cohesive_energy_eV_per_atom": 2.87, "band_gap_eV": 4.43, "gap_is_direct": true, "least_direct_gap_eV": 4.43, "density_g_per_cm3": 3.58, "volume_Å3_per_atom": 49.31, "magnetic_order": "none", "formation_energy_with_spin_orbit_eV_per_atom": -1.707, "band_gap_with_spin_orbit_eV": 4.12, "least_direct_gap_with_spin_orbit_eV": 4.12, "dimensions_of_bonding": 3, "is_polar": false, "nearest_neighbours_Å": {"K–I": 3.54, "Cs–I": 3.8}, "neighbours": {"Cs": "6 I at 3.80 Å [CsI₆ octahedron, angles 85 to 95°]", "K": "6 I at 3.54 Å [KI₆ octahedron, angles 87 to 93°]", "I": "3 K at 3.54 Å and 3 Cs at 3.80 Å"}, "lowest_mixture_of_other_formulas": [{"formula": "CsI", "space_group": "Pm-3m", "share_of_atoms": 0.5, "formation_energy_eV_per_atom": -1.802, "structure_is_from": "the Materials Project"}, {"formula": "KI", "space_group": "Fm-3m", "share_of_atoms": 0.5, "formation_energy_eV_per_atom": -1.693, "structure_is_from": "the Materials Project"}], "energy_above_that_mixture_meV_per_atom": 28}, "notes_on_the_results": {"notes": ["The relaxed crystal is itself among the listed phases, one from Alexandria.", "No moments survive from a start with parallel spins.", "The band gap is direct, at Γ."], "on_the_method": {"known_error": "On compounds with a large volume per atom in our tests, it missed measured formation enthalpies by 0.06 eV per atom and volumes by 1.7% on average. Its competing phases and elements may have used any of our builds. Put on one zero, their energies agreed within 0.13 meV per atom in nine of ten, but about one magnetic run in fifty ended in another state."}}, "run_times": {"relaxation_and_ground_state": ["The learned potential PET-MAD, first guess at the structure, which DFT may not use (4 atoms): 17 s on 4 vCPUs (AMD EPYC).", "Our DFT code, r²SCAN+rVV10 single point, 2 runs (4 atoms): 5 s (32 k-points) and 7 s (49 k-points, spin-polarised) on 4 vCPUs (Intel Xeon).", "Our DFT code, r²SCAN+rVV10 relaxation, 2 runs (4 atoms): 8 s (49 k-points, 5 steps) and 12 s (196 k-points, 2 steps) on 4 vCPUs (Intel Xeon).", "Our DFT code, r²SCAN+rVV10 single point with band energies, 2 runs (4 atoms, 49 k-points): 5 s (bands at 3 k-points) and 6 s (bands at 35 k-points) on 4 vCPUs (Intel Xeon).", "Our DFT code, r²SCAN+rVV10+SOC single point with band energies (4 atoms, 32 k-points, bands at 8 k-points): 8 s on 4 vCPUs (Intel Xeon).", "Our DFT code, r²SCAN+rVV10+SOC single point with band energies (4 atoms, 32 k-points, with a search for the band edges over many further k-points): 7 s on 16 vCPUs (Intel Xeon).", "Together these used 6.4 vCPU-minutes."]}}